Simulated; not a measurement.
{"formula": "BiP5", "space_group": "P2_1/m", "property": "Seebeck coefficient against doping and temperature", "of": {"carriers": "electrons"}, "method": {"name": "Boltzmann equation at a constant relaxation time, on HSE06's bands with spin–orbit coupling, as our own script fitted them to its levels and r²SCAN's", "program": "The DFT code and BoltzTraP2 26.3.1", "known_error": "In our tests on five undoped semimetals at 300 K, it had the wrong sign in two, and missed the measured coefficients by 8 to 79 μV/K, while it gave another, Fe₂VAl, a false gap of about 1 eV. In later tests with the DFT code on ScAs and WSi₂, whose bands overlap by over 1 eV, it had the right signs, and missed their small coefficients by up to 7 μV/K. Our only test on a doped crystal whose bands overlap by over 0.1 eV in r²SCAN was Cu₃SbSe₄, which is really a semiconductor, and there it missed measured coefficients by up to 370 μV/K. Our checks add no k-points between the lines that a note describes, so a value can occasionally be off by several times what they show, above all where many bands cross near an edge, as in a supercell."}, "notes": ["Each mass is that of one parabolic band with as many electrons and the same conductivity or Seebeck coefficient. Those are of the electrons alone, and count the undoped crystal's own among them.", "The values without an axis are for grains of all orientations side by side. In so low a symmetry the axes are the conductivity's principal ones, which are found anew at each doping and temperature.", "While one sign of carrier conducts, the coefficient depends on how the relaxation time changes with energy, and not on its length. The second set of values has scattering in proportion to the density of states, which in doped crystals missed measurements by more, nearly always falling short, and sometimes had the wrong sign. Among undoped semimetals it had the measured sign in CoSi, NbP, NbAs, TaAs and ScAs, but on r²SCAN's bands not in Fe₂VAl.", "Doping only moves the Fermi level in the static crystal's bands, which is crude at 10²¹ per cm³. Phonon drag and polarons are left out, and whether the crystal can be so doped or so heated isn't calculated."], "caution": "Some of these results are doubtful; see the notes after them.", "values": {"net_doping_per_cm3": [1e+18, 1e+19, 1e+20, 1e+21], "seebeck_coefficient_microvolt_per_K": {"300 K": [-22, -30, -66, -33], "600 K": [-16, -22, -67, -60], "900 K": [-8, -12, -48, -79]}, "seebeck_coefficient_with_scattering_by_density_of_states_microvolt_per_K": {"300 K": [15, 11, -23, -4], "600 K": [33, 30, 5, -17], "900 K": [48, 46, 30, -21]}, "seebeck_coefficient_by_axis_microvolt_per_K": {"best conducting": {"300 K": [-61, -69, -88, -31], "600 K": [-53, -60, -97, -59], "900 K": [-42, -46, -80, -81]}, "second": {"300 K": [24, 20, -15, -32], "600 K": [47, 44, 8, -50], "900 K": [61, 59, 34, -56]}, "third": {"300 K": [null, null, null, -46], "600 K": [null, null, null, -79], "900 K": [null, null, null, -101]}}, "conductivity_over_relaxation_time_1e18_per_ohm_m_s": {"300 K": [7.4, 7.5, 10, 47], "600 K": [11, 11, 13, 45], "900 K": [16, 16, 17, 43]}, "conductivity_over_relaxation_time_by_axis_1e18_per_ohm_m_s": {"best conducting": {"300 K": [11, 12, 20, 99], "600 K": [19, 20, 25, 96], "900 K": [28, 28, 31, 91]}, "second": {"300 K": [9.1, 9.0, 9.0, 25], "600 K": [12, 12, 11, 24], "900 K": [17, 16, 15, 23]}, "third": {"300 K": [null, null, null, 18], "600 K": [null, null, null, 17], "900 K": [null, null, null, 16]}}, "undoped_seebeck_coefficient_microvolt_per_K": {"300 K": -21, "600 K": -15, "900 K": -8}, "undoped_seebeck_coefficient_with_scattering_by_density_of_states_microvolt_per_K": {"300 K": 16, "600 K": 33, "900 K": 48}, "undoped_seebeck_coefficient_by_axis_microvolt_per_K": {"best conducting": {"300 K": -60, "600 K": -53, "900 K": -42}, "second": {"300 K": 25, "600 K": 47, "900 K": 62}, "third": {"300 K": null, "600 K": null, "900 K": null}}, "undoped_conductivity_over_relaxation_time_1e18_per_ohm_m_s": {"300 K": 7.4, "600 K": 11, "900 K": 16}, "undoped_conductivity_over_relaxation_time_by_axis_1e18_per_ohm_m_s": {"best conducting": {"300 K": 11, "600 K": 19, "900 K": 28}, "second": {"300 K": 9.1, "600 K": 12, "900 K": 17}, "third": {"300 K": null, "600 K": null, "900 K": null}}, "undoped_carriers_of_each_sign_per_cm3": {"300 K": 4.1e+19, "600 K": 7.6e+19, "900 K": 1.2e+20}, "fermi_level_above_the_conduction_band_bottom_eV": {"300 K": [0.04, 0.05, 0.09, 0.31], "600 K": [0.03, 0.03, 0.07, 0.29], "900 K": [0.02, 0.02, 0.05, 0.28]}, "conductivity_mass_in_electron_masses": {"300 K": [0.35, 0.35, 0.37, 0.59], "600 K": [0.41, 0.41, 0.43, 0.62], "900 K": [0.49, 0.49, 0.5, 0.67]}, "seebeck_mass_in_electron_masses": {"300 K": [0.96, 0.96, 0.95, 1.1], "600 K": [0.97, 0.97, 0.98, 1.0], "900 K": [1.0, 1.0, 1.0, 1.0]}, "highest_power_factor_over_relaxation_time_1e10_W_per_m_K2_s": {"300 K": 6.7, "600 K": 19, "900 K": 28}, "doping_at_that_power_factor_per_cm3": {"300 K": 3e+20, "600 K": 6e+20, "900 K": 8e+20}, "seebeck_coefficient_at_that_power_factor_microvolt_per_K": {"300 K": -58, "600 K": -79, "900 K": -87}, "overlap_of_these_bands_eV": 0.14}, "structure": {"cell": {"a": 5.068, "b": 9.592, "c": 5.591, "beta": 101.73}, "sites": [["Bi", "2e", 0.0215, 0.25, 0.4153], ["P", "2e", 0.3221, 0.25, 0.8982], ["P", "4f", 0.2961, 0.5193, 0.4002], ["P", "4f", 0.37, 0.585, 0.0455]], "relaxed_in": "r²SCAN", "starting_structure": "a calculated one from the Open Quantum Materials Database"}, "ground_state": {"method": "r²SCAN", "program": "dft", "energy_above_hull_meV_per_atom": null, "magnetic_order": "none"}, "notes_on_the_results": {"notes": ["The bands are r²SCAN's, corrected by a fit to HSE06's own levels at 72 k-points. Near the edges the fit misses a point that is left out of it by about 7 meV, on average.", "The bands have an overlap of 0.14 eV, against an overlap of 0.27 eV in r²SCAN with spin–orbit coupling. A narrow gap or an overlap can change much with the method, and these results with it. HSE06 was made self-consistent on a thin k-mesh, which can widen a narrow gap by about 0.05 eV.", "Within 0.3 eV of their bottom, the conduction bands have minima at the zone-boundary point k = (0, 0, 0.5) (one valley) and at a point near k = (0.49, 0, −0.19) (2 valleys, 0.28 eV higher). Here k is in the reciprocal axes of the conventional cell. Valleys with a barrier of under 15 meV between them count as one. Where two bands cross, the interpolation can make the crossing look like a valley.", "The sums count the calculated bands' states within 1.2 eV of the band edges, with BoltzTraP2's limit on the Fermi function's argument (fd._FD_XMAX) set to 60. For the second set, our script finds the mean squared velocity at each energy in bins of 0.005 meV, on up to eight randomly shifted k-meshes.", "BoltzTraP2 interpolated the bands from 4,052 k-points that symmetry leaves distinct, and misses further points near the edges by about 1 meV. The crystal's lattice planes lie up to 9.6 Å apart, so each k-point near a band edge was put on a line of 16 across the zone, at right angles to those planes. As a check, the sums were repeated with lines of half as many, and with a Fourier series that is smoother from one line to the next, and on a coarser mesh of the interpolated bands, each time with other random shifts. That changes the given tables of Seebeck coefficients and conductivities by 5% or less, with a coefficient's size taken as at least 86 μV/K and at most 500. Any that it changes by over 5%, or doesn't give, is null, as is an axis's coefficient wherever its conductivity is. So is any mass or power factor that rests on one, or itself changes by over 10%, or whose best doping isn't settled.", "If the real crystal has a gap, even HSE06 may leave it too narrow or closed, since the structure was relaxed without one, which can move the bonds that set it.", "The undoped crystal's own electrons and holes change the coefficient by 10 μV/K or more up to 10²⁰ per cm³ at 300 K, up to 10²⁰ at 600 K and up to 10²⁰ at 900 K, and the second set's often at heavier doping and lower temperature too. Those values hang on the overlap, and on giving electrons and holes the same relaxation time.", "The undoped values hang on the overlap, and the coefficient above all on the assumption that electrons and holes have the same relaxation time. At 300, 600 and 900 K the two sets disagree even in its sign, so the bands alone don't settle it.", "The highest power factor is sought among the dopings of 10¹⁷ to 10²¹ per cm³ that give the coefficient the carriers' own sign, and leave the Fermi level within 0.5 eV of the overlap. At 300, 600 and 900 K its coefficient is under 100 μV/K in size, so the carriers' own conduction of heat would leave a poor thermoelectric.", "The remaining notes are on the crystal's structure and ground state.", "The ground state's bands, in r²SCAN, touch or overlap only slightly, and that functional can close a real gap.", "Spin–orbit coupling takes the ground state's density of states at the Fermi level from 0.03 to 0.08 per eV per atom."]}, "run_times": {"this_property": ["r²SCAN+SOC single point with band energies, 10 runs (12 atoms, 180 k-points): from 18 s (bands at 10 k-points) to 67 s (bands at 132 k-points) on 16 vCPUs (Intel Xeon), summing to 6.9 min.", "Gaussian-process model of a hybrid's correction to the bands, 4 runs: 2 to 3 s each on 4 vCPUs (Intel Xeon), summing to 9 s.", "HSE06+SOC single point with band energies, 3 runs (12 atoms, 18 k-points, light settings): from 1.9 min (bands at 19 k-points) to 2.6 min (bands at 24 k-points) on 16 vCPUs (Intel Xeon), summing to 6.5 min.", "r²SCAN+SOC single point with band energies, 20 runs (12 atoms, 180 k-points): from 44 s (bands at 165 k-points) to 2.3 min (bands at 166 k-points) on 16 vCPUs (Intel Xeon), summing to 23 min.", "BoltzTraP2, band interpolation and Boltzmann transport, 3 runs (12 atoms, 6 bands): from 2.6 min (2,746 irreducible k-points) to 4.5 min (4,052 irreducible k-points) on 16 vCPUs, summing to 11 min.", "BoltzTraP2, band interpolation and Boltzmann transport (12 atoms, 6 bands, 4,052 irreducible k-points): 2.2 min on 4 vCPUs (AMD EPYC).", "BoltzTraP2, band interpolation and search for valleys (12 atoms, 6 bands, 752 irreducible k-points): 23 s on 4 vCPUs (AMD EPYC).", "Together these used 13 vCPU-hours."]}}